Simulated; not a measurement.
{"formula": "Ti6TaFe5", "space_group": "Immm", "property": "electric field gradients and quadrupole couplings", "method": {"name": "r²SCAN", "program": "dft", "known_error": "In our tests on 74 crystals, none a known magnet or with a U, 83 quadrupole couplings lay typically 10% from the measured ones, but small ones can be far off, and in four salts with nearly degenerate d orbitals Fe's Mössbauer splittings were mostly 1.6 to 3 times too large."}, "notes": ["The gradients are for atoms at rest. Vzz is the tensor's principal value of largest size. A coupling is the size of eQVzz/h, for the isotope's tabulated quadrupole moment Q (Stone, IAEA, INDC(NDS)-0833, 2021). A site's number counts its element's sites in the structure's order.", "Spin–orbit coupling is left out, which can move the gradients at and beside Ta. In our tests it moved some heavy elements' by next to nothing, and Bi's in Bi₂Se₃ by over half.", "At Ta, Fe1, Fe2 and Fe3, a coarser mesh of k-points may change the gradient by up to a quarter, or by 0.04 × 10²¹ V/m² where it is small.", "The gradients are those of the magnetic state, whose order, uneven filling of the orbitals or slight distortion can give a site a gradient or an asymmetry that the structure's symmetry forbids. Where it makes a site's atoms differ, the largest is given. An NQR line leaves out the hyperfine field of that order, which would split it.", "The remaining notes are on the crystal's structure and ground state.", "r²SCAN puts the magnetic metals Cr, Fe and Co too low in energy beside many of their compounds, so one that has been made can seem unstable, most of all where that element is among its competing phases.", "r²SCAN can give a metal moments that are too large, or that the real one lacks, and can choose the wrong order."], "caution": "Some of these results are doubtful; see the notes after them.", "values": {"sites": {"Ti1": {"Vzz_1e21_V_per_m2": -0.25, "asymmetry": 0.97, "isotope": "49Ti", "quadrupole_coupling_size_MHz": 1.47, "highest_NQR_line_MHz": 0.282}, "Ti2": {"Vzz_1e21_V_per_m2": 0.33, "asymmetry": 0.05, "Vzz_axis": "along its bonds to Fe and Ta", "isotope": "49Ti", "quadrupole_coupling_size_MHz": 1.94, "highest_NQR_line_MHz": 0.417}, "Ta": {"Vzz_1e21_V_per_m2": 3.98, "asymmetry": 0.87, "isotope": "181Ta", "quadrupole_coupling_size_MHz": 305, "highest_NQR_line_MHz": 60.2}, "Fe1": {"Vzz_1e21_V_per_m2": -2.84, "asymmetry": 0.31}, "Fe2": {"Vzz_1e21_V_per_m2": 1.32, "asymmetry": 0.11}, "Fe3": {"Vzz_1e21_V_per_m2": 0.07, "asymmetry": 0.92}}}, "structure": {"cell": {"a": 4.293, "b": 6.16, "c": 12.902}, "sites": [["Ti", "4g", 0, 0.2658, 0], ["Ti", "8l", 0, 0.2429, 0.3286], ["Ta", "2b", 0, 0.5, 0.5], ["Fe", "2c", 0.5, 0.5, 0], ["Fe", "4i", 0, 0, 0.1629], ["Fe", "4j", 0.5, 0, 0.3305]], "relaxed_in": "r²SCAN", "starting_structure": "a guess, made by putting other elements into a known structure and scaling its cell"}, "ground_state": {"method": "r²SCAN", "program": "dft", "energy_above_hull_meV_per_atom": 118, "magnetic_order": "ferrimagnetic"}, "notes_on_the_results": {"notes": ["At Ti1, a coarser mesh of k-points changes the gradient by 12%.", "Where the asymmetry is near 1, Vzz's sign and axis say little."]}, "run_times": {"this_property": ["r²SCAN single point with electric field gradients, 2 runs (12 atoms, spin-polarised): 47 s (540 k-points) and 87 s (1,125 k-points) on 16 vCPUs (AMD EPYC)."]}}